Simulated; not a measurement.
{"material": "amorphous Ga₀.₆Si₀.₄O₁.₀₃N₀.₄₄ on GaN", "family": "amorphous insulators on GaN and silicon carbide", "design": {"channel": "GaN", "host": "Ga", "guest": "Si", "share": 0.4, "nitrogen": 0.3}, "what": "one periodic stack of amorphous Ga₀.₆Si₀.₄O₁.₀₃N₀.₄₄ and GaN(0001), with two interfaces", "formula": "Ga153H18N147O62Si22", "method": "Quenched from the melt with the learned potential PET-MAD, and partly relaxed in r²SCAN with the channel's inner planes held. The barriers use this stack's line-up, HSE06 edges for the channel, and dielectric-dependent PBE0 edges for the vibrating glass. The channel is two mirrored halves, whose backs are capped with hydrogen and face each other across a gap.", "check_against_measurements": {"summary": "Barriers for holes were compared with 18 photoemission values from three groups, mostly of simple oxides on GaN. A change of insulator within one group's values was 0.63 eV off, against 1.03 eV for predicting no change, but among the metal oxides alone it was hardly better than predicting no change. Barriers for electrons failed the same check (1.6 eV off, no better than no change), and oxynitrides, the interface's own dipole and the other properties are unchecked.", "properties": {"barrier for holes": {"bar": "missed, with an error in a change of 0.63 eV, where 0.5 was allowed and predicting no change gives 1.03", "least_change_taken_as_resolved": "0.65 eV"}}, "failed": {"barrier for electrons": "an error in a change of 1.63 eV, against a bar of 0.50 and 1.60 for predicting no change"}}, "known_limit": "Against 12 measured cases on GaN and SiC, ten of this method's conduction edges were within about 0.8 eV, as often high as low. MgO's was about 3 eV too low, and that of an oxide of Al and Ti 1.5 eV too high. So a change in the barrier for electrons between insulators was no better than predicting none.", "caveats": ["By our own rule, a cell is partly crystallised if its cations' strongest Bragg peak is over half a perfect crystal's. Glassy ones have 0.15 to 0.4 of it, and some lie between.", "The hybrid's gaps of these glasses can miss those of real films by about 2 eV either way. Silica's is 9.9 eV against a measured 8.9 (Afanas'ev and Stesmans, 2000), and MgO's barriers on GaN are 2.3 eV for holes and 0.1 for electrons, against a measured 1.2 and 2.8 (Supardan and colleagues, 2019)."], "against_photoemission": "This very pair wasn't compared. In the check's Ga₂O₃ on GaN, the insulator's conduction edge over the channel's valence edge is 0.38 eV below one group's measured value, and the barrier for holes is within 0.1 eV of one group's measured value. Nitrogen moves the valence edge, and this design may miss by another amount.", "quench_ps": 13.8, "partly_crystallised": false, "strongest_bragg_peak_of_the_cations": 0.267, "barriers_ev": {"electrons": 2.275, "holes": -0.602}, "r2scan_gap_at_one_k_point_ev": 0.142, "largest_force_left_ev_angstrom": 0.04, "structure_from_learned_potential": {"lattice_angstrom": [[9.567, 5.524, 0.0], [-9.567, 5.524, 0.0], [0.0, 0.0, 48.635]], "sites_fractional": [["Ga", 0.0019, 0.5014, 0.5735], ["Ga", 0.1665, 0.8359, 0.575], ["Ga", 0.9973, 0.0032, 0.5759], ["Ga", 0.1665, 0.3334, 0.577], ["Ga", 0.3328, 0.6712, 0.5761], ["Ga", 0.3313, 0.1675, 0.5798], ["Ga", 0.5043, 0.5031, 0.5757], ["Ga", 0.6678, 0.839, 0.576], ["Ga", 0.4988, 0.0007, 0.5766], ["Ga", 0.6657, 0.338, 0.5751], ["Ga", 0.8347, 0.6704, 0.575], ["Ga", 0.8338, 0.1699, 0.5747], ["N", 0.1673, 0.6692, 0.5623], ["N", 0.3329, 0.0032, 0.5636], ["N", 0.1656, 0.1673, 0.5642], ["N", 0.3345, 0.5029, 0.5654], ["N", 0.4996, 0.8342, 0.5635], ["N", 0.4965, 0.3322, 0.5636], ["N", 0.6693, 0.673, 0.5632], ["N", 0.8338, 0.0034, 0.5625], ["N", 0.6662, 0.1708, 0.5635], ["N", 0.8347, 0.5033, 0.5631], ["N", 0.9992, 0.8377, 0.5636], ["N", 0.0023, 0.3351, 0.5628], ["Ga", 0.1674, 0.6675, 0.5225], ["Ga", 0.3338, 0.0014, 0.5236], ["Ga", 0.1673, 0.1666, 0.5237], ["Ga", 0.3333, 0.5003, 0.5238], ["Ga", 0.5, 0.8337, 0.5232], ["Ga", 0.4985, 0.332, 0.5234], ["Ga", 0.6669, 0.6678, 0.523], ["Ga", 0.8336, 0.0001, 0.5227], ["Ga", 0.6662, 0.1668, 0.5231], ["Ga", 0.8333, 0.5002, 0.5226], ["Ga", 0.0002, 0.8343, 0.523], ["Ga", 0.0006, 0.333, 0.5227], ["N", 0.0, 0.5, 0.5103], ["N", 0.1667, 0.8333, 0.5103], ["N", 0.0, 0.0, 0.5103], ["N", 0.1667, 0.3333, 0.5103], ["N", 0.3333, 0.6667, 0.5103], ["N", 0.3333, 0.1667, 0.5103], ["N", 0.5, 0.5, 0.5103], ["N", 0.6667, 0.8333, 0.5103], ["N", 0.5, 0.0, 0.5103], ["N", 0.6667, 0.3333, 0.5103], ["N", 0.8333, 0.6667, 0.5103], ["N", 0.8333, 0.1667, 0.5103], ["Ga", 0.0, 0.5, 0.4701], ["Ga", 0.1667, 0.8333, 0.4701], ["Ga", 0.0, 0.0, 0.4701], ["Ga", 0.1667, 0.3333, 0.4701], ["Ga", 0.3333, 0.6667, 0.4701], ["Ga", 0.3333, 0.1667, 0.4701], ["Ga", 0.5, 0.5, 0.4701], ["Ga", 0.6667, 0.8333, 0.4701], ["Ga", 0.5, 0.0, 0.4701], ["Ga", 0.6667, 0.3333, 0.4701], ["Ga", 0.8333, 0.6667, 0.4701], ["Ga", 0.8333, 0.1667, 0.4701], ["N", 0.1667, 0.6667, 0.4569], ["N", 0.3333, 1.0, 0.4569], ["N", 0.1667, 0.1667, 0.4569], ["N", 0.3333, 0.5, 0.4569], ["N", 0.5, 0.8333, 0.4569], ["N", 0.5, 0.3333, 0.4569], ["N", 0.6667, 0.6667, 0.4569], ["N", 0.8333, 1.0, 0.4569], ["N", 0.6667, 0.1667, 0.4569], ["N", 0.8333, 0.5, 0.4569], ["N", 0.0, 0.8333, 0.4569], ["N", 1.0, 0.3333, 0.4569], ["Ga", 0.1667, 0.6667, 0.4167], ["Ga", 0.3333, 1.0, 0.4167], ["Ga", 0.1667, 0.1667, 0.4167], ["Ga", 0.3333, 0.5, 0.4167], ["Ga", 0.5, 0.8333, 0.4167], ["Ga", 0.5, 0.3333, 0.4167], ["Ga", 0.6667, 0.6667, 0.4167], ["Ga", 0.8333, 1.0, 0.4167], ["Ga", 0.6667, 0.1667, 0.4167], ["Ga", 0.8333, 0.5, 0.4167], ["Ga", 0.0, 0.8333, 0.4167], ["Ga", 1.0, 0.3333, 0.4167], ["N", 0.0, 0.5, 0.4035], ["N", 0.1667, 0.8333, 0.4035], ["N", 0.0, 0.0, 0.4035], ["N", 0.1667, 0.3333, 0.4035], ["N", 0.3333, 0.6667, 0.4035], ["N", 0.3333, 0.1667, 0.4035], ["N", 0.5, 0.5, 0.4035], ["N", 0.6667, 0.8333, 0.4035], ["N", 0.5, 0.0, 0.4035], ["N", 0.6667, 0.3333, 0.4035], ["N", 0.8333, 0.6667, 0.4035], ["N", 0.8333, 0.1667, 0.4035], ["Ga", 0.0, 0.5, 0.3633], ["Ga", 0.1667, 0.8333, 0.3633], ["Ga", 0.0, 0.0, 0.3633], ["Ga", 0.1667, 0.3333, 0.3633], ["Ga", 0.3333, 0.6667, 0.3633], ["Ga", 0.3333, 0.1667, 0.3633], ["Ga", 0.5, 0.5, 0.3633], ["Ga", 0.6667, 0.8333, 0.3633], ["Ga", 0.5, 0.0, 0.3633], ["Ga", 0.6667, 0.3333, 0.3633], ["Ga", 0.8333, 0.6667, 0.3633], ["Ga", 0.8333, 0.1667, 0.3633], ["N", 0.1667, 0.6667, 0.3501], ["N", 0.3333, 1.0, 0.3501], ["N", 0.1667, 0.1667, 0.3501], ["N", 0.3333, 0.5, 0.3501], ["N", 0.5, 0.8333, 0.3501], ["N", 0.5, 0.3333, 0.3501], ["N", 0.6667, 0.6667, 0.3501], ["N", 0.8333, 1.0, 0.3501], ["N", 0.6667, 0.1667, 0.3501], ["N", 0.8333, 0.5, 0.3501], ["N", 0.0, 0.8333, 0.3501], ["N", 1.0, 0.3333, 0.3501], ["H", 0.3333, 1.0, 0.3292], ["H", 0.1667, 0.1667, 0.3292], ["H", 0.3333, 0.5, 0.3292], ["H", 0.5, 0.8333, 0.3292], ["H", 0.6667, 0.6667, 0.3292], ["H", 0.6667, 0.1667, 0.3292], ["H", 0.8333, 0.5, 0.3292], ["H", 0.0, 0.8333, 0.3292], ["H", 1.0, 0.3333, 0.3292], ["Ga", 0.0029, 0.497, 0.0022], ["Ga", 0.1657, 0.8345, 0.0025], ["Ga", 0.0002, 0.9992, 0.999], ["Ga", 0.1711, 0.3379, 0.0004], ["Ga", 0.3378, 0.6643, 0.0004], ["Ga", 0.3402, 0.1711, 0.9981], ["Ga", 0.5027, 0.499, 0.9987], ["Ga", 0.6726, 0.8393, 0.0002], ["Ga", 0.4989, 0.9994, 0.9999], ["Ga", 0.6682, 0.3344, 0.0004], ["Ga", 0.8321, 0.6685, 0.0057], ["Ga", 0.8439, 0.1729, 0.998], ["N", 0.1723, 0.6691, 0.0128], ["N", 0.3358, 0.0034, 0.013], ["N", 0.1694, 0.1654, 0.0106], ["N", 0.339, 0.5018, 0.0143], ["N", 0.5034, 0.8351, 0.0124], ["N", 0.5022, 0.3331, 0.0133], ["N", 0.6628, 0.6695, 0.0134], ["N", 0.8375, 0.0024, 0.0128], ["N", 0.6701, 0.1658, 0.011], ["N", 0.8337, 0.4992, 0.0149], ["N", 0.0014, 0.8379, 0.0148], ["N", 0.0034, 0.3315, 0.0152], ["Ga", 0.1676, 0.6665, 0.0536], ["Ga", 0.3344, 0.0016, 0.0534], ["Ga", 0.1673, 0.1666, 0.0525], ["Ga", 0.334, 0.5, 0.0536], ["Ga", 0.5005, 0.8335, 0.0532], ["Ga", 0.5001, 0.3335, 0.0533], ["Ga", 0.6642, 0.6666, 0.0538], ["Ga", 0.8342, 0.0009, 0.0532], ["Ga", 0.6681, 0.1668, 0.0526], ["Ga", 0.8332, 0.4987, 0.0544], ["Ga", 0.0008, 0.8352, 0.0545], ["Ga", 0.0002, 0.3324, 0.0541], ["N", 0.0, 0.5, 0.0666], ["N", 0.1667, 0.8333, 0.0666], ["N", 0.0, 0.0, 0.0666], ["N", 0.1667, 0.3333, 0.0666], ["N", 0.3333, 0.6667, 0.0666], ["N", 0.3333, 0.1667, 0.0666], ["N", 0.5, 0.5, 0.0666], ["N", 0.6667, 0.8333, 0.0666], ["N", 0.5, 0.0, 0.0666], ["N", 0.6667, 0.3333, 0.0666], ["N", 0.8333, 0.6667, 0.0666], ["N", 0.8333, 0.1667, 0.0666], ["Ga", 0.0, 0.5, 0.1068], ["Ga", 0.1667, 0.8333, 0.1068], ["Ga", 0.0, 0.0, 0.1068], ["Ga", 0.1667, 0.3333, 0.1068], ["Ga", 0.3333, 0.6667, 0.1068], ["Ga", 0.3333, 0.1667, 0.1068], ["Ga", 0.5, 0.5, 0.1068], ["Ga", 0.6667, 0.8333, 0.1068], ["Ga", 0.5, 0.0, 0.1068], ["Ga", 0.6667, 0.3333, 0.1068], ["Ga", 0.8333, 0.6667, 0.1068], ["Ga", 0.8333, 0.1667, 0.1068], ["N", 0.1667, 0.6667, 0.12], ["N", 0.3333, 1.0, 0.12], ["N", 0.1667, 0.1667, 0.12], ["N", 0.3333, 0.5, 0.12], ["N", 0.5, 0.8333, 0.12], ["N", 0.5, 0.3333, 0.12], ["N", 0.6667, 0.6667, 0.12], ["N", 0.8333, 1.0, 0.12], ["N", 0.6667, 0.1667, 0.12], ["N", 0.8333, 0.5, 0.12], ["N", 0.0, 0.8333, 0.12], ["N", 1.0, 0.3333, 0.12], ["Ga", 0.1667, 0.6667, 0.1602], ["Ga", 0.3333, 1.0, 0.1602], ["Ga", 0.1667, 0.1667, 0.1602], ["Ga", 0.3333, 0.5, 0.1602], ["Ga", 0.5, 0.8333, 0.1602], ["Ga", 0.5, 0.3333, 0.1602], ["Ga", 0.6667, 0.6667, 0.1602], ["Ga", 0.8333, 1.0, 0.1602], ["Ga", 0.6667, 0.1667, 0.1602], ["Ga", 0.8333, 0.5, 0.1602], ["Ga", 0.0, 0.8333, 0.1602], ["Ga", 1.0, 0.3333, 0.1602], ["N", 0.0, 0.5, 0.1734], ["N", 0.1667, 0.8333, 0.1734], ["N", 0.0, 0.0, 0.1734], ["N", 0.1667, 0.3333, 0.1734], ["N", 0.3333, 0.6667, 0.1734], ["N", 0.3333, 0.1667, 0.1734], ["N", 0.5, 0.5, 0.1734], ["N", 0.6667, 0.8333, 0.1734], ["N", 0.5, 0.0, 0.1734], ["N", 0.6667, 0.3333, 0.1734], ["N", 0.8333, 0.6667, 0.1734], ["N", 0.8333, 0.1667, 0.1734], ["Ga", 0.0, 0.5, 0.2136], ["Ga", 0.1667, 0.8333, 0.2136], ["Ga", 0.0, 0.0, 0.2136], ["Ga", 0.1667, 0.3333, 0.2136], ["Ga", 0.3333, 0.6667, 0.2136], ["Ga", 0.3333, 0.1667, 0.2136], ["Ga", 0.5, 0.5, 0.2136], ["Ga", 0.6667, 0.8333, 0.2136], ["Ga", 0.5, 0.0, 0.2136], ["Ga", 0.6667, 0.3333, 0.2136], ["Ga", 0.8333, 0.6667, 0.2136], ["Ga", 0.8333, 0.1667, 0.2136], ["N", 0.1667, 0.6667, 0.2268], ["N", 0.3333, 1.0, 0.2268], ["N", 0.1667, 0.1667, 0.2268], ["N", 0.3333, 0.5, 0.2268], ["N", 0.5, 0.8333, 0.2268], ["N", 0.5, 0.3333, 0.2268], ["N", 0.6667, 0.6667, 0.2268], ["N", 0.8333, 1.0, 0.2268], ["N", 0.6667, 0.1667, 0.2268], ["N", 0.8333, 0.5, 0.2268], ["N", 0.0, 0.8333, 0.2268], ["N", 1.0, 0.3333, 0.2268], ["H", 0.3333, 1.0, 0.2477], ["H", 0.1667, 0.1667, 0.2477], ["H", 0.3333, 0.5, 0.2477], ["H", 0.5, 0.8333, 0.2477], ["H", 0.6667, 0.6667, 0.2477], ["H", 0.6667, 0.1667, 0.2477], ["H", 0.8333, 0.5, 0.2477], ["H", 0.0, 0.8333, 0.2477], ["H", 1.0, 0.3333, 0.2477], ["O", 0.9122, 0.2204, 0.8566], ["O", 0.1935, 0.9369, 0.8511], ["N", 0.1974, 0.0844, 0.7563], ["Ga", 0.9461, 0.1159, 0.882], ["Ga", 0.4678, 0.8425, 0.6393], ["O", 0.8639, 0.4789, 0.8816], ["Si", 0.1088, 0.0268, 0.6864], ["O", 0.3025, 0.6157, 0.703], ["O", 0.4979, 0.5351, 0.7002], ["Si", 0.5559, 0.6677, 0.8075], ["O", 0.0395, 0.5066, 0.612], ["O", 0.8368, 0.6559, 0.615], ["O", 0.3397, 0.746, 0.7565], ["O", 0.2415, 0.4129, 0.768], ["O", 0.1122, 0.6715, 0.8771], ["O", 0.554, 0.5122, 0.6118], ["O", 0.5786, 0.0953, 0.8259], ["Ga", 0.3238, 0.9981, 0.6302], ["Ga", 0.3931, 0.0477, 0.837], ["Si", 0.3397, 0.4936, 0.9498], ["Ga", 0.003, 0.7938, 0.7281], ["Si", 0.6699, 0.1013, 0.73], ["O", 0.6226, 0.6496, 0.7784], ["O", 0.1853, 0.45, 0.868], ["O", 0.1095, 0.1345, 0.6639], ["O", 0.4509, 0.2873, 0.7363], ["Ga", 0.5261, 0.5805, 0.6621], ["N", 0.9822, 0.1677, 0.7573], ["Si", 0.5292, 0.3442, 0.8676], ["Ga", 0.3175, 0.9885, 0.9463], ["Si", 0.2568, 0.385, 0.7996], ["Si", 0.8503, 0.0217, 0.9455], ["O", 0.6691, 0.3612, 0.9616], ["Si", 0.6065, 0.3354, 0.7488], ["N", 0.6973, 0.5186, 0.7445], ["Si", 0.9727, 0.5761, 0.8577], ["Si", 0.1763, 0.3857, 0.8984], ["O", 0.9449, 0.9668, 0.6162], ["O", 0.8189, 0.0204, 0.8109], ["Si", 0.1533, 0.664, 0.6257], ["Si", 0.9713, 0.3253, 0.8307], ["O", 0.441, 0.4295, 0.865], ["O", 0.1229, 0.22, 0.8954], ["Ga", 0.4892, 0.7639, 0.7012], ["Si", 0.2293, 0.0975, 0.7909], ["Ga", 0.5024, 0.0532, 0.6821], ["O", 0.4499, 0.6795, 0.8707], ["Ga", 0.6638, 0.1754, 0.628], ["N", 0.4986, 0.0083, 0.6155], ["O", 0.691, 0.8973, 0.9598], ["O", 0.3839, 0.6629, 0.961], ["N", 0.9301, 0.6422, 0.9234], ["Ga", 0.8444, 0.514, 0.9548], ["O", 0.3384, 0.4221, 0.6593], ["O", 0.0834, 0.8875, 0.6652], ["Ga", 0.9943, 0.0055, 0.7495], ["Ga", 0.2323, 0.865, 0.8813], ["O", 0.3119, 0.6972, 0.615], ["O", 0.6541, 0.2416, 0.7293], ["O", 0.835, 0.6686, 0.9684], ["Si", 0.6865, 0.5118, 0.6263], ["Si", 0.2849, 0.1907, 0.7296], ["O", 0.5824, 0.761, 0.7324], ["O", 0.9993, 0.486, 0.8357], ["O", 0.8156, 0.0302, 0.6599], ["O", 0.6896, 0.3661, 0.6149], ["N", 0.8986, 0.7973, 0.7582], ["O", 0.2887, 0.2578, 0.8026], ["N", 0.8959, 0.1791, 0.9599], ["Ga", 0.3476, 0.5201, 0.8502], ["Ga", 0.0182, 0.5462, 0.909], ["O", 0.2306, 0.9289, 0.9142], ["O", 0.152, 0.8658, 0.9653], ["O", 0.2725, 0.1013, 0.7], ["O", 0.1091, 0.3392, 0.8158], ["O", 0.5443, 0.8112, 0.8031], ["Ga", 0.2978, 0.4428, 0.6972], ["O", 0.9577, 0.3069, 0.6663], ["O", 0.9556, 0.9598, 0.9577], ["Ga", 0.0442, 0.9467, 0.839], ["N", 0.3898, 0.534, 0.8134], ["O", 0.1486, 0.3154, 0.6153], ["N", 0.3526, 0.9143, 0.6627], ["O", 0.4991, 0.8642, 0.9099], ["N", 0.3092, 0.1511, 0.6183], ["Si", 0.749, 0.5809, 0.8293], ["O", 0.3958, 0.8935, 0.8634], ["Ga", 0.1812, 0.7854, 0.6818], ["N", 0.6645, 0.033, 0.7607], ["O", 0.1198, 0.6391, 0.6573], ["Si", 0.8174, 0.1665, 0.6765], ["Ga", 0.6565, 0.9821, 0.8251], ["Si", 0.4945, 0.8385, 0.8775], ["Ga", 0.8364, 0.1254, 0.781], ["Ga", 0.9985, 0.8342, 0.631], ["O", 0.3357, 0.0494, 0.8022], ["O", 0.9219, 0.95, 0.8631], ["N", 0.5801, 0.3966, 0.9036], ["N", 0.6786, 0.6877, 0.8317], ["O", 0.3754, 0.1682, 0.9588], ["N", 0.1167, 0.7298, 0.7165], ["N", 0.1791, 0.3846, 0.9632], ["O", 0.8456, 0.278, 0.8066], ["Si", 0.7716, 0.6446, 0.7706], ["Ga", 0.5111, 0.8388, 0.9457], ["O", 0.0759, 0.4405, 0.7359], ["N", 0.6711, 0.1738, 0.6657], ["N", 0.6566, 0.4101, 0.8405], ["O", 0.6785, 0.8783, 0.6137], ["N", 0.3347, 0.4833, 0.9151], ["Si", 0.8192, 0.0067, 0.6274], ["Ga", 0.1976, 0.6313, 0.7336], ["O", 0.802, 0.1375, 0.7091], ["N", 0.8361, 0.1678, 0.6141], ["N", 0.1468, 0.813, 0.6142], ["N", 0.5277, 0.7537, 0.6635], ["O", 0.8005, 0.5778, 0.798], ["Ga", 0.5972, 0.6019, 0.7314], ["Ga", 0.2467, 0.2517, 0.6401], ["Ga", 0.5073, 0.5446, 0.8981], ["O", 0.6141, 0.2979, 0.78], ["O", 0.8398, 0.0201, 0.9127], ["Ga", 0.5208, 0.8456, 0.7639], ["O", 0.9079, 0.6704, 0.8451], ["O", 0.6683, 0.537, 0.6577], ["O", 0.6493, 0.9193, 0.8619], ["N", 0.974, 0.4652, 0.9648], ["Ga", 0.7662, 0.5664, 0.9006], ["O", 0.0723, 0.0007, 0.8046], ["Ga", 0.513, 0.3456, 0.9419], ["Ga", 0.0027, 0.3303, 0.6306], ["Si", 0.1147, 0.3234, 0.7455], ["O", 0.5312, 0.9713, 0.712], ["Ga", 0.7336, 0.7987, 0.8645], ["N", 0.4744, 0.4731, 0.9606], ["Ga", 0.6757, 0.2843, 0.8137], ["Si", 0.0202, 0.3525, 0.9507], ["N", 0.0488, 0.4012, 0.9163], ["N", 0.9929, 0.9462, 0.7113], ["Ga", 0.9822, 0.8033, 0.9471], ["N", 0.2086, 0.2909, 0.7202], ["O", 0.4378, 0.1796, 0.8639], ["O", 0.4554, 0.9563, 0.9617], ["N", 0.6949, 0.6863, 0.8952]]}, "structure_after_r2scan": {"lattice_angstrom": [[9.567, 5.524, 0.0], [-9.567, 5.524, 0.0], [0.0, 0.0, 48.635]], "sites_fractional": [["Ga", 0.9996, 0.4988, 0.574], ["Ga", 0.1639, 0.833, 0.5756], ["Ga", 0.9952, 0.0012, 0.5767], ["Ga", 0.1635, 0.3309, 0.5778], ["Ga", 0.3309, 0.6692, 0.5768], ["Ga", 0.3291, 0.1646, 0.5804], ["Ga", 0.502, 0.5007, 0.5761], ["Ga", 0.666, 0.8368, 0.5765], ["Ga", 0.4964, 0.9979, 0.5774], ["Ga", 0.6637, 0.3359, 0.5759], ["Ga", 0.8323, 0.668, 0.5758], ["Ga", 0.8311, 0.1676, 0.5754], ["N", 0.1653, 0.6666, 0.5623], ["N", 0.3307, 0.0004, 0.5638], ["N", 0.1637, 0.1656, 0.5645], ["N", 0.3322, 0.5006, 0.5655], ["N", 0.4978, 0.832, 0.5636], ["N", 0.4951, 0.3302, 0.5637], ["N", 0.6677, 0.671, 0.5634], ["N", 0.8322, 0.0017, 0.5626], ["N", 0.6638, 0.1689, 0.5637], ["N", 0.8327, 0.5014, 0.5633], ["N", 0.9967, 0.8355, 0.5638], ["N", 0.9999, 0.3328, 0.5629], ["Ga", 0.1672, 0.6673, 0.5228], ["Ga", 0.3335, 0.0012, 0.524], ["Ga", 0.167, 0.1665, 0.5242], ["Ga", 0.3329, 0.5, 0.5241], ["Ga", 0.4998, 0.8335, 0.5236], ["Ga", 0.4984, 0.3317, 0.5237], ["Ga", 0.6669, 0.6677, 0.5233], ["Ga", 0.8335, 0.0001, 0.523], ["Ga", 0.6659, 0.1668, 0.5235], ["Ga", 0.8329, 0.5, 0.523], ["Ga", 0.9997, 0.8341, 0.5234], ["Ga", 0.0004, 0.3327, 0.5231], ["N", 0.0, 0.5, 0.5103], ["N", 0.1667, 0.8333, 0.5103], ["N", 0.0, 0.0, 0.5103], ["N", 0.1667, 0.3333, 0.5103], ["N", 0.3333, 0.6667, 0.5103], ["N", 0.3333, 0.1667, 0.5103], ["N", 0.5, 0.5, 0.5103], ["N", 0.6667, 0.8333, 0.5103], ["N", 0.5, 0.0, 0.5103], ["N", 0.6667, 0.3333, 0.5103], ["N", 0.8333, 0.6667, 0.5103], ["N", 0.8333, 0.1667, 0.5103], ["Ga", 0.0, 0.5, 0.4701], ["Ga", 0.1667, 0.8333, 0.4701], ["Ga", 0.0, 0.0, 0.4701], ["Ga", 0.1667, 0.3333, 0.4701], ["Ga", 0.3333, 0.6667, 0.4701], ["Ga", 0.3333, 0.1667, 0.4701], ["Ga", 0.5, 0.5, 0.4701], ["Ga", 0.6667, 0.8333, 0.4701], ["Ga", 0.5, 0.0, 0.4701], ["Ga", 0.6667, 0.3333, 0.4701], ["Ga", 0.8333, 0.6667, 0.4701], ["Ga", 0.8333, 0.1667, 0.4701], ["N", 0.1667, 0.6667, 0.4569], ["N", 0.3333, 1.0, 0.4569], ["N", 0.1667, 0.1667, 0.4569], ["N", 0.3333, 0.5, 0.4569], ["N", 0.5, 0.8333, 0.4569], ["N", 0.5, 0.3333, 0.4569], ["N", 0.6667, 0.6667, 0.4569], ["N", 0.8333, 1.0, 0.4569], ["N", 0.6667, 0.1667, 0.4569], ["N", 0.8333, 0.5, 0.4569], ["N", 0.0, 0.8333, 0.4569], ["N", 1.0, 0.3333, 0.4569], ["Ga", 0.1667, 0.6667, 0.4167], ["Ga", 0.3333, 1.0, 0.4167], ["Ga", 0.1667, 0.1667, 0.4167], ["Ga", 0.3333, 0.5, 0.4167], ["Ga", 0.5, 0.8333, 0.4167], ["Ga", 0.5, 0.3333, 0.4167], ["Ga", 0.6667, 0.6667, 0.4167], ["Ga", 0.8333, 1.0, 0.4167], ["Ga", 0.6667, 0.1667, 0.4167], ["Ga", 0.8333, 0.5, 0.4167], ["Ga", 0.0, 0.8333, 0.4167], ["Ga", 1.0, 0.3333, 0.4167], ["N", 0.0, 0.5, 0.4035], ["N", 0.1667, 0.8333, 0.4035], ["N", 0.0, 0.0, 0.4035], ["N", 0.1667, 0.3333, 0.4035], ["N", 0.3333, 0.6667, 0.4035], ["N", 0.3333, 0.1667, 0.4035], ["N", 0.5, 0.5, 0.4035], ["N", 0.6667, 0.8333, 0.4035], ["N", 0.5, 0.0, 0.4035], ["N", 0.6667, 0.3333, 0.4035], ["N", 0.8333, 0.6667, 0.4035], ["N", 0.8333, 0.1667, 0.4035], ["Ga", 0.0, 0.5, 0.3633], ["Ga", 0.1667, 0.8333, 0.3633], ["Ga", 0.0, 0.0, 0.3633], ["Ga", 0.1667, 0.3333, 0.3633], ["Ga", 0.3333, 0.6667, 0.3633], ["Ga", 0.3333, 0.1667, 0.3633], ["Ga", 0.5, 0.5, 0.3633], ["Ga", 0.6667, 0.8333, 0.3633], ["Ga", 0.5, 0.0, 0.3633], ["Ga", 0.6667, 0.3333, 0.3633], ["Ga", 0.8333, 0.6667, 0.3633], ["Ga", 0.8333, 0.1667, 0.3633], ["N", 0.1667, 0.6667, 0.3501], ["N", 0.3333, 1.0, 0.3501], ["N", 0.1667, 0.1667, 0.3501], ["N", 0.3333, 0.5, 0.3501], ["N", 0.5, 0.8333, 0.3501], ["N", 0.5, 0.3333, 0.3501], ["N", 0.6667, 0.6667, 0.3501], ["N", 0.8333, 1.0, 0.3501], ["N", 0.6667, 0.1667, 0.3501], ["N", 0.8333, 0.5, 0.3501], ["N", 0.0, 0.8333, 0.3501], ["N", 1.0, 0.3333, 0.3501], ["H", 0.3333, 1.0, 0.3292], ["H", 0.1667, 0.1667, 0.3292], ["H", 0.3333, 0.5, 0.3292], ["H", 0.5, 0.8333, 0.3292], ["H", 0.6667, 0.6667, 0.3292], ["H", 0.6667, 0.1667, 0.3292], ["H", 0.8333, 0.5, 0.3292], ["H", 0.0, 0.8333, 0.3292], ["H", 1.0, 0.3333, 0.3292], ["Ga", 0.0007, 0.4939, 0.002], ["Ga", 0.165, 0.8328, 0.0023], ["Ga", 0.9993, 0.9961, 0.9984], ["Ga", 0.17, 0.3358, 0.0005], ["Ga", 0.3375, 0.6618, 0.0], ["Ga", 0.3399, 0.1683, 0.9976], ["Ga", 0.5011, 0.4955, 0.9986], ["Ga", 0.672, 0.8376, 0.9999], ["Ga", 0.4981, 0.9968, 0.9994], ["Ga", 0.668, 0.3331, 0.0], ["Ga", 0.8325, 0.6666, 0.0053], ["Ga", 0.8436, 0.1702, 0.998], ["N", 0.1716, 0.667, 0.0125], ["N", 0.3357, 0.0013, 0.013], ["N", 0.1692, 0.1631, 0.0106], ["N", 0.3386, 0.5001, 0.0144], ["N", 0.5028, 0.8331, 0.0124], ["N", 0.5014, 0.3303, 0.0134], ["N", 0.663, 0.6677, 0.0131], ["N", 0.8372, 0.0002, 0.0129], ["N", 0.6694, 0.1639, 0.0109], ["N", 0.8329, 0.4974, 0.015], ["N", 0.0011, 0.8363, 0.0149], ["N", 0.0026, 0.3293, 0.0154], ["Ga", 0.1676, 0.6663, 0.0532], ["Ga", 0.3345, 0.0015, 0.0531], ["Ga", 0.1671, 0.166, 0.0521], ["Ga", 0.334, 0.4999, 0.0535], ["Ga", 0.5004, 0.8332, 0.053], ["Ga", 0.4999, 0.333, 0.0531], ["Ga", 0.6642, 0.6665, 0.0534], ["Ga", 0.8344, 0.0006, 0.0529], ["Ga", 0.6678, 0.1666, 0.0522], ["Ga", 0.8329, 0.4985, 0.0543], ["Ga", 0.0005, 0.8351, 0.0543], ["Ga", 0.0001, 0.3321, 0.054], ["N", 0.0, 0.5, 0.0666], ["N", 0.1667, 0.8333, 0.0666], ["N", 0.0, 0.0, 0.0666], ["N", 0.1667, 0.3333, 0.0666], ["N", 0.3333, 0.6667, 0.0666], ["N", 0.3333, 0.1667, 0.0666], ["N", 0.5, 0.5, 0.0666], ["N", 0.6667, 0.8333, 0.0666], ["N", 0.5, 0.0, 0.0666], ["N", 0.6667, 0.3333, 0.0666], ["N", 0.8333, 0.6667, 0.0666], ["N", 0.8333, 0.1667, 0.0666], ["Ga", 0.0, 0.5, 0.1068], ["Ga", 0.1667, 0.8333, 0.1068], ["Ga", 0.0, 0.0, 0.1068], ["Ga", 0.1667, 0.3333, 0.1068], ["Ga", 0.3333, 0.6667, 0.1068], ["Ga", 0.3333, 0.1667, 0.1068], ["Ga", 0.5, 0.5, 0.1068], ["Ga", 0.6667, 0.8333, 0.1068], ["Ga", 0.5, 0.0, 0.1068], ["Ga", 0.6667, 0.3333, 0.1068], ["Ga", 0.8333, 0.6667, 0.1068], ["Ga", 0.8333, 0.1667, 0.1068], ["N", 0.1667, 0.6667, 0.12], ["N", 0.3333, 1.0, 0.12], ["N", 0.1667, 0.1667, 0.12], ["N", 0.3333, 0.5, 0.12], ["N", 0.5, 0.8333, 0.12], ["N", 0.5, 0.3333, 0.12], ["N", 0.6667, 0.6667, 0.12], ["N", 0.8333, 1.0, 0.12], ["N", 0.6667, 0.1667, 0.12], ["N", 0.8333, 0.5, 0.12], ["N", 0.0, 0.8333, 0.12], ["N", 1.0, 0.3333, 0.12], ["Ga", 0.1667, 0.6667, 0.1602], ["Ga", 0.3333, 1.0, 0.1602], ["Ga", 0.1667, 0.1667, 0.1602], ["Ga", 0.3333, 0.5, 0.1602], ["Ga", 0.5, 0.8333, 0.1602], ["Ga", 0.5, 0.3333, 0.1602], ["Ga", 0.6667, 0.6667, 0.1602], ["Ga", 0.8333, 1.0, 0.1602], ["Ga", 0.6667, 0.1667, 0.1602], ["Ga", 0.8333, 0.5, 0.1602], ["Ga", 0.0, 0.8333, 0.1602], ["Ga", 1.0, 0.3333, 0.1602], ["N", 0.0, 0.5, 0.1734], ["N", 0.1667, 0.8333, 0.1734], ["N", 0.0, 0.0, 0.1734], ["N", 0.1667, 0.3333, 0.1734], ["N", 0.3333, 0.6667, 0.1734], ["N", 0.3333, 0.1667, 0.1734], ["N", 0.5, 0.5, 0.1734], ["N", 0.6667, 0.8333, 0.1734], ["N", 0.5, 0.0, 0.1734], ["N", 0.6667, 0.3333, 0.1734], ["N", 0.8333, 0.6667, 0.1734], ["N", 0.8333, 0.1667, 0.1734], ["Ga", 0.0, 0.5, 0.2136], ["Ga", 0.1667, 0.8333, 0.2136], ["Ga", 0.0, 0.0, 0.2136], ["Ga", 0.1667, 0.3333, 0.2136], ["Ga", 0.3333, 0.6667, 0.2136], ["Ga", 0.3333, 0.1667, 0.2136], ["Ga", 0.5, 0.5, 0.2136], ["Ga", 0.6667, 0.8333, 0.2136], ["Ga", 0.5, 0.0, 0.2136], ["Ga", 0.6667, 0.3333, 0.2136], ["Ga", 0.8333, 0.6667, 0.2136], ["Ga", 0.8333, 0.1667, 0.2136], ["N", 0.1667, 0.6667, 0.2268], ["N", 0.3333, 1.0, 0.2268], ["N", 0.1667, 0.1667, 0.2268], ["N", 0.3333, 0.5, 0.2268], ["N", 0.5, 0.8333, 0.2268], ["N", 0.5, 0.3333, 0.2268], ["N", 0.6667, 0.6667, 0.2268], ["N", 0.8333, 1.0, 0.2268], ["N", 0.6667, 0.1667, 0.2268], ["N", 0.8333, 0.5, 0.2268], ["N", 0.0, 0.8333, 0.2268], ["N", 1.0, 0.3333, 0.2268], ["H", 0.3333, 1.0, 0.2477], ["H", 0.1667, 0.1667, 0.2477], ["H", 0.3333, 0.5, 0.2477], ["H", 0.5, 0.8333, 0.2477], ["H", 0.6667, 0.6667, 0.2477], ["H", 0.6667, 0.1667, 0.2477], ["H", 0.8333, 0.5, 0.2477], ["H", 0.0, 0.8333, 0.2477], ["H", 1.0, 0.3333, 0.2477], ["O", 0.9071, 0.2088, 0.8566], ["O", 0.1885, 0.932, 0.8516], ["N", 0.1906, 0.0708, 0.7558], ["Ga", 0.942, 0.1036, 0.8814], ["Ga", 0.4603, 0.8364, 0.6413], ["O", 0.86, 0.4692, 0.8812], ["Si", 0.1042, 0.0184, 0.6865], ["O", 0.2936, 0.6055, 0.7033], ["O", 0.4887, 0.5234, 0.7008], ["Si", 0.5481, 0.6531, 0.807], ["O", 0.0337, 0.5013, 0.6123], ["O", 0.8313, 0.6525, 0.6155], ["O", 0.3284, 0.7299, 0.7572], ["O", 0.2347, 0.3969, 0.7677], ["O", 0.1066, 0.6617, 0.876], ["O", 0.5492, 0.5077, 0.612], ["O", 0.5725, 0.0837, 0.8261], ["Ga", 0.3188, 0.9916, 0.6309], ["Ga", 0.3871, 0.0374, 0.8365], ["Si", 0.3369, 0.4872, 0.9494], ["Ga", 0.9935, 0.7836, 0.7275], ["Si", 0.6574, 0.0864, 0.7306], ["O", 0.6148, 0.6345, 0.778], ["O", 0.18, 0.4371, 0.868], ["O", 0.1048, 0.1253, 0.6636], ["O", 0.4418, 0.2807, 0.7369], ["Ga", 0.5184, 0.5736, 0.6633], ["N", 0.975, 0.1551, 0.7577], ["Si", 0.5251, 0.3328, 0.8672], ["Ga", 0.3152, 0.9822, 0.9455], ["Si", 0.2494, 0.369, 0.7993], ["Si", 0.8487, 0.016, 0.9454], ["O", 0.6663, 0.3599, 0.9618], ["Si", 0.5974, 0.3242, 0.7486], ["N", 0.6902, 0.506, 0.7442], ["Si", 0.9661, 0.5644, 0.8566], ["Si", 0.1711, 0.3751, 0.8984], ["O", 0.9418, 0.964, 0.6164], ["O", 0.8123, 0.007, 0.8109], ["Si", 0.1487, 0.6586, 0.6259], ["Si", 0.9644, 0.3113, 0.8302], ["O", 0.4354, 0.4166, 0.8649], ["O", 0.1152, 0.2085, 0.8967], ["Ga", 0.4798, 0.7561, 0.7021], ["Si", 0.2214, 0.0821, 0.7902], ["Ga", 0.4908, 0.0501, 0.6839], ["O", 0.4421, 0.6657, 0.8707], ["Ga", 0.657, 0.1682, 0.6292], ["N", 0.4936, 0.0027, 0.6161], ["O", 0.6888, 0.8933, 0.9602], ["O", 0.3844, 0.6579, 0.9613], ["N", 0.9281, 0.6349, 0.9227], ["Ga", 0.8422, 0.5089, 0.9536], ["O", 0.3323, 0.4145, 0.6595], ["O", 0.0789, 0.8788, 0.6653], ["Ga", 0.9864, 0.993, 0.7492], ["Ga", 0.2272, 0.8549, 0.8805], ["O", 0.3071, 0.6925, 0.6151], ["O", 0.6361, 0.2234, 0.7288], ["O", 0.8414, 0.666, 0.9683], ["Si", 0.6808, 0.5078, 0.6269], ["Si", 0.2775, 0.1801, 0.7295], ["O", 0.5722, 0.749, 0.7331], ["O", 0.9926, 0.472, 0.8354], ["O", 0.8095, 0.0249, 0.6602], ["O", 0.6849, 0.363, 0.6155], ["N", 0.8884, 0.7855, 0.7573], ["O", 0.2793, 0.2407, 0.8028], ["N", 0.8954, 0.1731, 0.9603], ["Ga", 0.3411, 0.5061, 0.8496], ["Ga", 0.0158, 0.5388, 0.9075], ["O", 0.2208, 0.91, 0.9145], ["O", 0.1508, 0.865, 0.9655], ["O", 0.2697, 0.0922, 0.6996], ["O", 0.1031, 0.3256, 0.8158], ["O", 0.5357, 0.7965, 0.8031], ["Ga", 0.2896, 0.4332, 0.6978], ["O", 0.9489, 0.2996, 0.6671], ["O", 0.9528, 0.9537, 0.9581], ["Ga", 0.0356, 0.931, 0.8381], ["N", 0.3826, 0.5187, 0.8131], ["O", 0.1415, 0.3095, 0.6158], ["N", 0.3473, 0.9078, 0.6633], ["O", 0.4938, 0.8529, 0.9094], ["N", 0.305, 0.1455, 0.6187], ["Si", 0.7423, 0.5685, 0.8285], ["O", 0.3898, 0.8816, 0.8633], ["Ga", 0.1752, 0.7752, 0.6825], ["N", 0.653, 0.0195, 0.7613], ["O", 0.1179, 0.6316, 0.6573], ["Si", 0.8079, 0.1585, 0.6774], ["Ga", 0.6483, 0.9687, 0.8244], ["Si", 0.4886, 0.8259, 0.8769], ["Ga", 0.8277, 0.1109, 0.7808], ["Ga", 0.9939, 0.8293, 0.6315], ["O", 0.3277, 0.0338, 0.8017], ["O", 0.9178, 0.9376, 0.8632], ["N", 0.5764, 0.3879, 0.9034], ["N", 0.6715, 0.6744, 0.8312], ["O", 0.3751, 0.1614, 0.9588], ["N", 0.1072, 0.7177, 0.7168], ["N", 0.1765, 0.3825, 0.9636], ["O", 0.8384, 0.2642, 0.8064], ["Si", 0.7657, 0.632, 0.77], ["Ga", 0.5095, 0.8324, 0.9449], ["O", 0.0675, 0.4278, 0.7365], ["N", 0.661, 0.1645, 0.6667], ["N", 0.6524, 0.3985, 0.8403], ["O", 0.6764, 0.8745, 0.6138], ["N", 0.3305, 0.4725, 0.9151], ["Si", 0.8151, 0.0032, 0.6278], ["Ga", 0.1869, 0.6185, 0.7339], ["O", 0.7904, 0.1248, 0.7097], ["N", 0.831, 0.1636, 0.6147], ["N", 0.1409, 0.8069, 0.6145], ["N", 0.5237, 0.7481, 0.6645], ["O", 0.7956, 0.5666, 0.7974], ["Ga", 0.5886, 0.5905, 0.7322], ["Ga", 0.2417, 0.2459, 0.6406], ["Ga", 0.5025, 0.5358, 0.8971], ["O", 0.6064, 0.2859, 0.7798], ["O", 0.8366, 0.0121, 0.9128], ["Ga", 0.5104, 0.8311, 0.7641], ["O", 0.902, 0.6597, 0.8445], ["O", 0.6619, 0.5309, 0.6583], ["O", 0.6429, 0.9063, 0.8614], ["N", 0.9668, 0.4558, 0.9651], ["Ga", 0.7627, 0.5579, 0.8994], ["O", 0.0642, 0.9839, 0.8037], ["Ga", 0.5107, 0.3407, 0.9411], ["Ga", 0.9962, 0.3251, 0.6316], ["Si", 0.1059, 0.3094, 0.7455], ["O", 0.5194, 0.9574, 0.7122], ["Ga", 0.7281, 0.7871, 0.8637], ["N", 0.4692, 0.4642, 0.9609], ["Ga", 0.6693, 0.2714, 0.8133], ["Si", 0.0173, 0.3474, 0.9505], ["N", 0.0466, 0.3958, 0.9164], ["N", 0.987, 0.9372, 0.7109], ["Ga", 0.9842, 0.7984, 0.9455], ["N", 0.1986, 0.2772, 0.7199], ["O", 0.4342, 0.1676, 0.864], ["O", 0.4522, 0.9489, 0.9615], ["N", 0.6911, 0.6775, 0.8949]]}, "definitions": "The barrier for holes is the channel's valence edge less the insulator's, and that for electrons is the insulator's conduction edge less the channel's. By our own rule, the glass's valence edge passes over one filled level for every 20 anions, which in oxides usually puts it 0.2 to 0.7 eV under the highest, and with nitrogen can put it further. Its conduction edge passes over up to as many empty levels that are spread over fewer than ten atoms.", "run_times": ["r²SCAN and HSE06 on the channel's crystal (4 atoms): 11 s on 16 vCPUs (Intel Xeon).", "melt, quench and vibrations of the glass with PET-MAD, 6 runs (124 atoms): 1,960 to 2,865 s each on 4 vCPUs (AMD EPYC).", "r²SCAN relaxation of the glass in the DFT code, 6 runs (124 atoms): 191 to 854 s each on 16 vCPUs (AMD EPYC, Intel Xeon).", "levels of the glass in the DFT code, once with HSE06 and twice with dielectric-dependent PBE0, 6 runs (124 atoms): 602 to 802 s each on 16 vCPUs (Intel Xeon).", "melt and quench of the insulator on the channel with PET-MAD, 10 runs (312 atoms): 718 to 1,757 s each on 16 vCPUs (AMD EPYC, Intel Xeon).", "r²SCAN relaxation of the stack in the DFT code, 10 runs (402 atoms): 691 to 1,181 s each on 16 vCPUs (AMD EPYC, Intel Xeon)."]}